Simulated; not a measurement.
{"formula": "NaCd4P3", "space_group": "R-3m", "property": "Seebeck coefficient against doping and temperature", "of": {"carriers": "holes"}, "method": {"name": "Boltzmann equation at a constant relaxation time, on HSE06's bands with spin–orbit coupling, as our own script fitted them to its levels and r²SCAN's", "program": "The DFT code and BoltzTraP2 26.3.1", "known_error": "In our tests on 16 doped crystals with gaps under 1 eV in r²SCAN, it missed 66 measured coefficients by 20 μV/K in the median, and nine in ten by under 70. Our checks add no k-points between the lines that a note describes, so a value can occasionally be off by several times what they show, above all where many bands cross near an edge, as in a supercell."}, "notes": ["Each mass is that of one parabolic band with as many holes and the same conductivity or Seebeck coefficient. Those are of the holes alone, and count the undoped crystal's own among them.", "The values without an axis are for grains of all orientations side by side.", "While one sign of carrier conducts, the coefficient depends on how the relaxation time changes with energy, and not on its length. The second set of values has scattering in proportion to the density of states, which in doped crystals missed measurements by more, nearly always falling short, and sometimes had the wrong sign.", "Doping only moves the Fermi level in the static crystal's bands, which is crude at 10²¹ per cm³. Phonon drag and polarons are left out, and whether the crystal can be so doped or so heated isn't calculated."], "caution": "Some of these results are doubtful; see the notes after them.", "structure": {"cell": {"a": 4.346, "c": 33.447}, "sites": [["Na", "3a", 0, 0, 0], ["Cd", "6c", 0, 0, 0.2005], ["Cd", "6c", 0, 0, 0.4018], ["P", "3b", 0, 0, 0.5], ["P", "6c", 0, 0, 0.278]], "relaxed_in": "r²SCAN", "starting_structure": "a calculated one from the Open Quantum Materials Database"}, "values": {"net_doping_per_cm3": [1e+18, 1e+19, 1e+20, 1e+21], "seebeck_coefficient_microvolt_per_K": {"300 K": [467, 280, 123, 35], "600 K": [574, 381, 195, 71], "900 K": [226, 432, 248, 106]}, "seebeck_coefficient_with_scattering_by_density_of_states_microvolt_per_K": {"300 K": [340, 171, 78, -12], "600 K": [427, 297, 138, 3], "900 K": [-391, 232, 178, 28]}, "seebeck_coefficient_by_axis_microvolt_per_K": {"a": {"300 K": [466, 280, 125, 28], "600 K": [576, 382, 196, 64], "900 K": [221, 431, 246, 101]}, "c": {"300 K": [474, 281, 111, 77], "600 K": [567, 374, 189, 113], "900 K": [263, 444, 264, 138]}}, "conductivity_over_relaxation_time_1e18_per_ohm_m_s": {"300 K": [0.05, 0.48, 4.6, 34], "600 K": [0.046, 0.46, 4.5, 34], "900 K": [0.071, 0.43, 4.1, 33]}, "conductivity_over_relaxation_time_by_axis_1e18_per_ohm_m_s": {"a": {"300 K": [0.065, 0.63, 6.1, 44], "600 K": [0.061, 0.6, 5.9, 44], "900 K": [0.094, 0.56, 5.5, 42]}, "c": {"300 K": [0.019, 0.18, 1.8, 15], "600 K": [0.017, 0.16, 1.6, 15], "900 K": [0.025, 0.15, 1.5, 15]}}, "undoped_seebeck_coefficient_microvolt_per_K": {"300 K": -819, "600 K": -405, "900 K": -275}, "undoped_seebeck_coefficient_with_scattering_by_density_of_states_microvolt_per_K": {"300 K": -1104, "600 K": -550, "900 K": -363}, "undoped_seebeck_coefficient_by_axis_microvolt_per_K": {"a": {"300 K": -811, "600 K": -405, "900 K": -281}, "c": {"300 K": -865, "600 K": -404, "900 K": -228}}, "undoped_conductivity_over_relaxation_time_1e18_per_ohm_m_s": {"300 K": 3.3e-06, "600 K": 0.0058, "900 K": 0.091}, "undoped_conductivity_over_relaxation_time_by_axis_1e18_per_ohm_m_s": {"a": {"300 K": 4.2e-06, "600 K": 0.0076, "900 K": 0.12}, "c": {"300 K": 1.4e-06, "600 K": 0.0023, "900 K": 0.031}}, "undoped_carriers_of_each_sign_per_cm3": {"300 K": 9000000000000.0, "600 K": 1.9e+16, "900 K": 3.4e+17}, "fermi_level_below_the_valence_band_top_eV": {"300 K": [-0.06, 0.0, 0.1, 0.35], "600 K": [-0.2, -0.08, 0.06, 0.33], "900 K": [-0.35, -0.18, 0.02, 0.31]}, "conductivity_mass_in_electron_masses": {"300 K": [0.57, 0.58, 0.61, 0.82], "600 K": [0.61, 0.62, 0.63, 0.82], "900 K": [0.66, 0.66, 0.68, 0.85]}, "seebeck_mass_in_electron_masses": {"300 K": [0.81, 0.87, 1.0, 1.2], "600 K": [0.96, 0.97, 0.99, 1.2], "900 K": [1.0, 1.0, 1.0, 1.3]}, "highest_power_factor_over_relaxation_time_1e10_W_per_m_K2_s": {"300 K": 7.1, "600 K": 18, "900 K": 38}, "doping_at_that_power_factor_per_cm3": {"300 K": 1e+20, "600 K": 2e+20, "900 K": 1e+21}, "seebeck_coefficient_at_that_power_factor_microvolt_per_K": {"300 K": 108, "600 K": 145, "900 K": 106}, "gap_of_these_bands_eV": 0.65}, "ground_state": {"method": "r²SCAN", "program": "dft", "energy_above_hull_meV_per_atom": 0, "magnetic_order": "none"}, "notes_on_the_results": {"notes": ["The bands are r²SCAN's, corrected by a fit to HSE06's own levels at 36 k-points. Near the edges the fit misses a point that is left out of it by about 7 meV, on average.", "The bands have a gap of 0.65 eV, against a gap of 0.37 eV in r²SCAN with spin–orbit coupling. HSE06 was made self-consistent on a thin k-mesh, which can widen a narrow gap by about 0.05 eV.", "Within 0.3 eV of their top, the valence bands have maxima at Γ (one valley), at Γ (one valley, 0.04 eV lower) and at the zone-boundary point k = (0, 0, 1.5) (one valley, 0.25 eV lower). Here k is in the reciprocal axes of the conventional cell. Valleys with a barrier of under 15 meV between them count as one. Where two bands cross, the interpolation can make the crossing look like a valley.", "The sums count the calculated bands' states within 1.2 eV of the band edges, with BoltzTraP2's limit on the Fermi function's argument (fd._FD_XMAX) set to 60. For the second set, our script finds the mean squared velocity at each energy in bins of 0.005 meV, on up to eight randomly shifted k-meshes.", "BoltzTraP2 interpolated the bands from 470 k-points that symmetry leaves distinct, and misses further points near the edges by about 1 meV. The crystal's lattice planes lie up to 11.1 Å apart, so each k-point near a band edge was put on a line of 16 across the zone, at right angles to those planes. As a check, the sums were repeated with lines of half as many, and with a Fourier series that is smoother from one line to the next, each time with other random shifts. That changes the given tables of Seebeck coefficients and conductivities by 4% or less, with a coefficient's size taken as at least 86 μV/K and at most 500.", "The undoped crystal's own electrons and holes change the coefficient by 10 μV/K or more up to 10¹⁸ per cm³ at 900 K, and the second set's often at heavier doping and lower temperature too. Those values hang on the gap, and on giving electrons and holes the same relaxation time.", "The undoped values hang on the gap, and the coefficient above all on the assumption that electrons and holes have the same relaxation time. At 300 and 600 K they hold only for a perfect crystal, since a real one's defects can outnumber so few carriers.", "The highest power factor is sought among the dopings of 10¹⁷ to 10²¹ per cm³ that give the coefficient the carriers' own sign, and leave the Fermi level within 0.5 eV of the gap. At 900 K it is still rising at one of those limits.", "The remaining notes are on the crystal's structure and ground state.", "In r²SCAN, a gap as narrow as this crystal's is often half the real one, or less."]}, "run_times": {"this_property": ["r²SCAN+SOC single point with band energies, 4 runs (8 atoms, 98 k-points): from 7 s (bands at 17 k-points) to 11 s (bands at 75 k-points) on 16 vCPUs (AMD EPYC), summing to 38 s.", "r²SCAN+SOC single point with band energies, 2 runs (8 atoms, 98 k-points): 20 s (bands at 5 k-points) and 21 s (bands at 6 k-points) on 4 vCPUs (Intel Xeon).", "Gaussian-process model of a hybrid's correction to the bands, 3 runs: 1 s each on 4 vCPUs (AMD EPYC), summing to 3 s.", "HSE06+SOC single point with band energies, 2 runs (8 atoms, 25 k-points, light settings): 72 s (bands at 13 k-points) and 84 s (bands at 18 k-points) on 16 vCPUs.", "r²SCAN+SOC single point with band energies, 3 runs (8 atoms, 98 k-points): from 29 s (bands at 114 k-points) to 45 s (bands at 115 k-points) on 16 vCPUs (Intel Xeon), summing to 1.9 min.", "BoltzTraP2, band interpolation and Boltzmann transport, 3 runs (8 atoms, 10 bands): from 24 s to 43 s (both of those: 470 irreducible k-points) on 4 vCPUs (AMD EPYC), summing to 1.8 min.", "BoltzTraP2, band interpolation and search for valleys (8 atoms, 10 bands, 132 irreducible k-points): 16 s on 4 vCPUs (AMD EPYC).", "Together these used 93 vCPU-minutes."]}}